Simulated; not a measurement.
{"formula": "Cs2CuNbSe4", "space_group": "Fddd", "property": "an insulator's quasiparticle gap, as photoemission measures it", "method": {"name": "G₀W₀, starting from the crystal as relaxed in r²SCAN+rVV10", "program": "dft", "settings": {"start": "r²SCAN"}, "as_run": ["G₀W₀ from r²SCAN, by the DFT code, on the structure that r²SCAN+rVV10 relaxed in the DFT code, with the screening's full dependence on frequency and without spin–orbit coupling or phonons."], "by_quantity": ["band gap, least direct gap: G₀W₀ from r²SCAN"], "in_general": "One step of many-body perturbation theory corrects a starting functional's band edges for screened exchange and correlation. Excitons, phonons and spin–orbit coupling, which usually lower absorption edges, are left out. Started from r²SCAN it averaged 0.1 eV above 24 simple solids' measured gaps, and started from HSE06 0.3, scattering by 0.2. Those tests extrapolated the basis, where this calculation takes the DFT code's correction for it, and their errors needn't hold where compact d or f levels form a band edge. The DFT code calculates the quasiparticle levels. Our own scripts extrapolate them in k-points, apply the DFT code's correction for the incomplete basis, interpolate the corrections onto the crystal's denser bands, and for heavy atoms may estimate spin–orbit coupling from its effect in r²SCAN."}, "notes": ["G₀W₀ from r²SCAN, by the DFT code, on the structure that r²SCAN+rVV10 relaxed in the DFT code, with the screening's full dependence on frequency and without spin–orbit coupling or phonons."], "caution": "Some of these results are doubtful; see the notes after them.", "structure": {"origin_choice": 2, "cell": {"a": 5.773, "b": 14.454, "c": 25.259}, "sites": [["Cs", "16g", 0.125, 0.125, 0.4461], ["Cu", "8a", 0.125, 0.125, 0.125], ["Nb", "8b", 0.125, 0.125, 0.625], ["Se", "32h", 0.1219, 0.2796, 0.9295]], "relaxed_in": "r²SCAN+rVV10", "starting_structure": "a measured one from the Crystallography Open Database"}, "values": {"band_gap_by_G₀W₀_from_r²SCAN_in_eV": 2.99, "least_direct_gap_by_G₀W₀_from_r²SCAN_in_eV": 3.36, "excess_of_the_least_direct_gap_over_the_band_gap_by_G₀W₀_from_r²SCAN_in_eV": 0.37}, "notes_on_the_results": {"notes": ["Band gap by G₀W₀: 2.99 eV, indirect, from a point near k = (0.57, 0.08, 0.08) to Γ. The least direct gap is 3.36 eV, at a point near k = (0.47, 0, 0). Here k is in the reciprocal axes of the conventional cell.", "In r²SCAN without rVV10, G₀W₀'s two edge states lie 1.89 eV apart. With bare exact exchange in place of r²SCAN's exchange and correlation they would lie 10.4 eV apart, so screening takes back 7.4 eV. The quasiparticles' weights Z are 0.73 at the top and 0.75 at the bottom.", "Convergence: 15 k-points, with the screening and the empty bands cut off at 100 eV, give an unconverged 2.92 eV between the final edge states. Extrapolating the mesh, from 5 and 15 points, changes that by −0.01 eV. The DFT code's own correction for the incomplete basis, taken from two further runs on that finer mesh, one without it and one with it and with the program's own choice of bands and screening cutoff, changes those states' separation by +0.08 eV. An edge lies between the mesh's points, where the correction is interpolated. The numerical error is about ±0.25 eV, mostly from the basis. That error's share from the basis isn't measured for this crystal, but is taken as 40% of the correction, and at least 0.25 eV.", "The compact d levels of Cu converge very slowly with the basis in GW, so where they form a band edge, the gap rests on the DFT code's correction for that basis, and may be off by a few tenths of an eV. Spin–orbit coupling narrows r²SCAN's gap by 0.03 eV."], "on_the_method": {"caveats": ["The compact d levels of Cu converge very slowly with the basis in GW, so where they form a band edge, the gap rests on the DFT code's correction for that basis, and may be off by a few tenths of an eV.", "An edge lies between the mesh's points, where the correction is interpolated. The numerical error is about ±0.25 eV, mostly from the basis. That error's share from the basis isn't measured for this crystal, but is taken as 40% of the correction, and at least 0.25 eV."], "uncertainty_of_the_calculation": {"band gap": "0.25 eV"}}}, "run_times": {"this_calculation": ["G₀W₀@r²SCAN quasiparticle energies with their ground state (16 atoms, 5 k-points, 1,310 bands, 100 eV screening cutoff): 60 s on 4 vCPUs (AMD EPYC).", "G₀W₀@r²SCAN quasiparticle energies with their ground state (16 atoms, 15 k-points, 1,310 bands, 100 eV screening cutoff): 51 s on 16 vCPUs (AMD EPYC).", "G₀W₀@r²SCAN quasiparticle energies without the basis correction, with their ground state (16 atoms, 15 k-points, 1,310 bands, 100 eV screening cutoff): 1.7 min on 16 vCPUs (Intel Xeon).", "G₀W₀@r²SCAN quasiparticle energies with the basis correction, with their ground state (16 atoms, 15 k-points, 768 bands, 100 eV screening cutoff): 81 s on 16 vCPUs (Intel Xeon).", "r²SCAN+rVV10 single point with band energies (16 atoms, 20 k-points, bands at 4 k-points): 11 s on 4 vCPUs (AMD EPYC).", "r²SCAN single point, 2 runs (16 atoms): 13 s (20 k-points) and 23 s (80 k-points) on 4 vCPUs (AMD EPYC).", "r²SCAN single point with band energies, 3 runs (16 atoms, 20 k-points): from 7 s (bands at 27 k-points) to 17 s (bands at 45 k-points) on 16 vCPUs, summing to 38 s.", "r²SCAN single point with band energies (16 atoms, 20 k-points, bands at 2 k-points): 18 s on 4 vCPUs (AMD EPYC).", "r²SCAN+SOC single point with band energies (16 atoms, 20 k-points, with a search for the band edges over many further k-points): 37 s on 16 vCPUs (Intel Xeon).", "Together these used 90 vCPU-minutes."]}}